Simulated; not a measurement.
{"step": "AlH3Cl* + ScCl2* → AlH2Cl* + ScHCl2*", "face": "Al₃Sc(111)", "about": "Part of a network of reactions for the thermal atomic layer deposition of Al3Sc on itself. The slab was cut from the crystal at rev-vdW-DF2's lattice (a = 4.094 Å), and is 7.3 Å thick, with its lowest 50% of atoms held and Al and Sc outermost. In rev-vdW-DF2 it had the lowest surface energy of 9 endings of 5 low-index faces that aren't polar, each in its smallest cell, at chemical potentials midway between those of the film's equilibria with its two neighbouring solids. In rev-vdW-DF2's tests of this slab with Cl, CO and an adatom, a finer k-mesh than the energies' moved an energy of adsorption by up to 0.03 eV (2.3%), a wider cell (where the site was the same) by 0.04 eV (2.8%), and more held layers by 0.11 eV (7.6%), where the percentages are of those energies' mean size.", "method": "Plane-wave PAW DFT in our DFT code. rev-vdW-DF2 made the structures and vibrations, from starts that learned potentials proposed, and r²SCAN+rVV10, optB88-vdW and RPBE are single points on those structures. optB88-vdW is close kin to rev-vdW-DF2, so their agreement shows little, and RPBE has no dispersion, so it binds large fragments too weakly. A star marks what is adsorbed. Each fragment is alone in its cell on a clean face, where a film that grows is crowded and rough. Energies are electronic, with no zero-point energy unless they say so. The slab is Al48Sc16, with its lowest 32 atoms held, in a cell of 1.16 nm² by 25 Å, with a dipole correction. Its k-mesh is 2×2 shifted for structures and 3×3 shifted for energies, which are extrapolated from a Gaussian smearing of 0.2 eV. Each energy had a search for lower electronic states. rev-vdW-DF2's also tested for a magnet, and the other methods have spin only where it found one. Wavenumbers are with the slab held still, so by the reduced mass the stretch of a bond to one of its atoms is too low, by up to about half where that atom is much the lighter. Reactants and products are each at their lowest found, and apart, from runs that aren't among those timed here. Atoms count as bonded within 1.22 times the sum of their covalent radii plus 0.1 Å, and hollows of different stacking aren't told apart.", "search": "The learned potential PET-MAD began 18 scans and 40 guesses with the bonds half made, and refined the lowest. Another learned potential climbed from 32 copies of the lowest tops. DFT tried 4 of the lowest paths, and a lower one may exist. Moves between sites and conformers are taken to be faster than the step. One calculator jumped between all these structures, which is the likely cause of any warning on its trajectory's energy.", "known_errors": ["Against 15 barriers of small molecules on Ru, Rh, Ir and NiAl, derived from measurements (three are those of functionals that match molecular beams, one of them RPBE), the mean absolute error was 0.41 eV (46% of the mean size) in rev-vdW-DF2, 0.50 (55%) in r²SCAN+rVV10, 0.35 (39%) in optB88-vdW and 0.16 (18%) in RPBE. On average rev-vdW-DF2 put the 7 from the gas 0.56 eV (77%) too low, the 5 splittings on the surface 0.29 eV (31%) too low and the 3 recombinations 0.28 eV (22%) too high. In rev-vdW-DF2, 29 differences between them of over 0.2 eV (0.87 on average) were 58% off, and 86% had the right sign. So rev-vdW-DF2 missed our pass mark (0.2 eV and 25%, with differences under 50% off and 85% right in sign). RPBE met it. Trends between faces are barely tested. No measured case had a halogen, a precursor or a large ligand, or was on Mo or a silicide.", "In all 26 whole reactions that were checked against tabulated enthalpies (of metal halides, carbonyls and RuO₄), all four methods put the way from the gaseous precursor to the film too far uphill, by a mean 1.6 to 1.9 eV a molecule (47% to 57% of the mean size). Their spread doesn't show this error, and how it's shared among the steps is unknown.", "A random 162 steps were searched again on PET-MAD alone, about three times as hard and from another seed. In rev-vdW-DF2 its top was over 0.1 eV lower (about 14% of a typical barrier) in 24, and that much higher in 11. Only 10 of the lower ones were converged saddles that lead to the products, and those were at most 0.5 eV lower.", "As a test of the program alone, VASP made r²SCAN+rVV10 single points on the same structures for 1099 steps of smaller fragments without spin. Its barriers differed from our DFT code's by a mean 0.004 eV (0.6% of their mean size), and by at most 0.03."], "outcome": "The top is a saddle that was converged on DFT's forces, with a negative curvature along its mode. DFT relaxations from its two sides gave the structures before and after it. Those could stop at 0.05 eV/Å, so either may be a shelf and no true minimum.", "top_above_the_reactants_eV": {"rev-vdW-DF2": -0.57, "r²SCAN+rVV10": -0.63, "optB88-vdW": -0.53, "RPBE": -0.44, "range": "0.19 eV, 35% of their mean size (0.10 eV without RPBE)"}, "reaction_energy_eV": {"rev-vdW-DF2": -0.35, "r²SCAN+rVV10": -0.43, "optB88-vdW": -0.32, "RPBE": -0.35, "range": "0.11 eV, 30% of their mean size (0.11 eV without RPBE)", "signs": "agree"}, "rates": {"about": "By transition-state theory, at kT/h over the highest in free energy of the top and the two sides, with no tunnelling, diffusion or count of equivalent paths. Where two fragments meet, a constant is per site, and is to be multiplied by both coverages. The adsorbate's atoms vibrate harmonically on a rigid slab, with imaginary modes and those under 50 cm⁻¹ raised to that, which understates the entropy of what is loosely bound.", "°C": [200, 300, 400], "forward": "In every method its free energy only falls, so it's at the theory's ceiling of kT/h, about 1e13 per s.", "backward": {"rev-vdW-DF2_zero_point_change_to_the_top_eV": -0.02, "rev-vdW-DF2_prefactor_over_the_top_at_300_°C_per_s": "1.1e+13", "log10_rate_constant_per_s": {"rev-vdW-DF2": [9.5, 10.3, 10.9], "r²SCAN+rVV10": [8.7, 9.6, 10.3], "optB88-vdW": [9.9, 10.7, 11.2], "RPBE": [9.6, 10.4, 11.0], "range": [1.2, 1.1, 0.9], "range_without_RPBE": [1.2, 1.1, 0.9]}}}, "in_rev-vdW-DF2": {"apart": {"AlH3Cl*": "Al to 1 Sc; H to 1 Sc; H to 1 Al and 1 Sc", "ScCl2*": "Sc to 3 Al and 2 Sc; Cl to 1 Sc (×2)", "AlH2Cl*": "Al to 2 Al and 1 Sc; H to 1 Al; H to 1 Sc", "ScHCl2*": "Sc to 3 Al and 2 Sc; Cl to 1 Sc (×2); H to 1 Al and 1 Sc"}, "along_the_path": {"before": {"eV_against_the_top_on_the_structures_mesh": -0.18, "parting_Al1–H5_Å": 1.74, "forming_H5–Sc6_Å": 3.73, "bonded": "Al to 1 Sc; H to 1 Sc; H to 1 Al and 1 Sc; Sc to 3 Al and 2 Sc; Cl to 1 Sc (×2)"}, "top": {"eV_against_the_top_on_the_structures_mesh": 0.0, "parting_Al1–H5_Å": 2.03, "forming_H5–Sc6_Å": 2.67, "bonded": "Al to 1 Al and 1 Sc; H to 1 Sc; H to 1 Al and 1 Sc; Sc to 3 Al and 1 Sc; Cl to 1 Sc (×2)"}, "after": {"eV_against_the_top_on_the_structures_mesh": -0.29, "parting_Al1–H5_Å": 3.16, "forming_H5–Sc6_Å": 2.23, "bonded": "Al to 1 Al and 1 Sc; H to 1 Sc; H to 1 Al and 1 Sc; Sc to 3 Al; Cl to 1 Sc (×2)"}}, "at_the_top": {"bonds_to_the_slab_Å": {"Al1–Sc(s)": [2.79], "Al1–Al(s)": [2.89], "H4–Sc(s)": [2.02], "H5–Al(s)": [1.79], "H5–Sc(s)": [2.05], "Sc6–Al(s)": [2.83, 2.94, 3.0], "Sc6–Sc(s)": [3.69], "Cl7–Sc(s)": [2.58], "Cl8–Sc(s)": [2.66]}, "own_bonds_Å": {"Al1–Cl2": 2.36, "Al1–H3": 1.59, "Al1–H4": 1.67, "Cl2–Sc6": 2.52, "Sc6–Cl7": 2.47, "Sc6–Cl8": 2.46}, "bader_charge_e": -1.02, "bader_charges_e": {"Al1": 1.82, "Cl2": -0.77, "H3": -0.69, "H4": -0.73, "H5": -0.81, "Sc6": 1.6, "Cl7": -0.71, "Cl8": -0.72}, "work_function_eV": {"clean": 4.43, "with_it": 4.76}, "d_band_centre_of_the_bonded_atoms_when_clean_eV": 1.95, "largest_move_of_a_slab_atom_Å": 0.33, "wavenumbers_cm-1": "286i 34 53 59 79 92 103 127 141 154 179 226 230 271 287 306 398 532 562 967 1084 1164 1502 1872", "structure_Å": "Al1 0.00 0.00 2.36; Cl2 -1.42 -1.34 3.68; H3 0.45 1.11 3.40; H4 1.01 -1.23 1.85; H5 -1.18 -0.95 1.01; Sc6 -2.59 -2.94 2.12; Cl7 -4.82 -1.96 2.54; Cl8 -2.61 -5.34 2.63; Sc(s) 0.52 -1.21 -0.10; Al(s) -0.85 1.36 -0.04; Al(s) -2.38 -1.26 -0.29; Sc(s) -5.18 -1.30 0.07; Al(s) -0.81 -3.77 -0.15; Al(s) -3.74 -3.72 -0.35; Sc(s) -2.35 -6.17 0.12"}}, "notes": ["In rev-vdW-DF2, r²SCAN+rVV10, optB88-vdW, RPBE the top lies below the reactants or the products, so the barrier is only the rise to the higher of those."], "notes_on_the_results": {"doubts": ["The minimum just before the top, with the reactants side by side, lies 0.75 eV below them apart, so the barrier from there is that much higher."]}, "run_times": ["a search for a fragment's poses with the learned potential PET-MAD (69 atoms): 195 s on 16 vCPUs (AMD EPYC).", "a search for a step's saddles with the learned potential PET-MAD (72 atoms): 1,169 s on 16 vCPUs (AMD EPYC).", "rev-vdW-DF2 search for a saddle and its ends in our DFT code, with the learned potential PET-MAD choosing the steps, 2 runs (72 atoms): 423 to 1,091 s each on 16 vCPUs (AMD EPYC).", "rev-vdW-DF2 relaxation of a slab in our DFT code (64 atoms): 17 s on 16 vCPUs (AMD EPYC).", "rev-vdW-DF2 single point on a slab in our DFT code, with a search for lower electronic states, 3 runs (64 to 72 atoms): 14 to 190 s each on 16 vCPUs (AMD EPYC).", "r²SCAN+rVV10 single point on a slab in our DFT code, with a search for lower electronic states, 2 runs (64 to 72 atoms): 59 to 128 s each on 16 vCPUs (AMD EPYC).", "optB88-vdW single point on a slab in our DFT code, with a search for lower electronic states, 2 runs (64 to 72 atoms): 23 to 50 s each on 16 vCPUs (AMD EPYC).", "RPBE single point on a slab in our DFT code, with a search for lower electronic states, 2 runs (64 to 72 atoms): 12 to 25 s each on 16 vCPUs (AMD EPYC).", "searches for saddles and their ends with a learned potential, and not DFT (72 atoms): 29 s on one shared H100.", "rev-vdW-DF2 force constants of an adsorbate by finite differences in our DFT code, 2 runs (72 atoms): 265 to 292 s each on 16 vCPUs (AMD EPYC)."]}